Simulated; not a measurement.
{"material": "LiRhGa2", "structure_type": "space group Fm-3m", "space_group": "Fm-3m (225)", "method": "Plane-wave PAW DFT, on a perfect, fully ordered crystal. r²SCAN, PBEsol and RPBE each relaxed it at 0 K within its space group, and searched its primitive cell for a lower electronic or magnetic state. Each keeps its own lattice. The main method is r²SCAN, whose lattice and moments any further method takes, with no such search. Spin–orbit coupling is left out unless it's named. Each film or square line is a flawless single crystal at 295 K, with the bulk's bands, and with walls that are assumed to scatter every electron diffusely. Grain boundaries, liners, surface states and confinement are left out, so the narrowest widths only show that model's limit. It's solved in the relaxation-time approximation, in which each state takes the transport time of the nearest patch of the Fermi surface in the bulk's full Boltzmann solution for scattering by phonons. A mean is over 192 evenly spread orientations, as for long grains in series.", "lab_check": "This model passed its lab check on elemental metals' films. With diffuse faces the main method differed from 16 measured rises in resistivity of thin single-crystal films, of 6 elemental metals and nearly all from one laboratory, by 39% on average (12 too low), where our limit for passing is 50%, and gave about half of the one magnet's. It differed from 12 less certain values by a factor of 1.5 on average. An earlier study of this model missed a stricter limit on more films. Lines are unchecked. No compound has a firm check.", "conventional_cell_by_method": {"r²SCAN": {"a_A": 6.0073}, "PBEsol": {"a_A": 5.9884}, "RPBE": {"a_A": 6.1358}}, "primitive_cell_in_r²SCAN": {"vectors_A": [[0.0, 3.0036, 3.0036], [3.0036, 0.0, 3.0036], [3.0036, 3.0036, 0.0]], "fractional_sites": [["Li", 0.0, 0.0, 0.0], ["Rh", 0.5, 0.5, 0.5], ["Ga", 0.25, 0.25, 0.25], ["Ga", 0.75, 0.75, 0.75]]}, "largest_difference_from_a_fuller_solution_on_the_Cartesian_axes_at_5_to_20_nm_percent": {"r²SCAN": 0.3, "PBEsol": 0.4, "RPBE": 0.5, "r²SCAN with spin–orbit coupling": 0.3}, "widths_nm": [2, 3, 4, 5, 7, 10, 15, 20, 30, 50], "mean_resistivity_uohm_cm": {"r²SCAN": {"bulk": 16.5, "film": [35.6, 29.5, 26.3, 24.4, 22.1, 20.3, 19.0, 18.3, 17.7, 17.2], "line": [56.2, 42.9, 36.2, 32.1, 27.5, 24.0, 21.4, 20.1, 18.8, 17.9]}, "PBEsol": {"bulk": 16.1, "film": [34.5, 28.7, 25.6, 23.7, 21.5, 19.7, 18.4, 17.8, 17.2, 16.7], "line": [54.6, 41.7, 35.2, 31.2, 26.7, 23.3, 20.8, 19.5, 18.3, 17.4]}, "RPBE": {"bulk": 21.4, "film": [40.7, 34.4, 31.2, 29.1, 26.8, 25.1, 23.7, 23.1, 22.5, 22.0], "line": [60.9, 47.6, 40.8, 36.8, 32.1, 28.7, 26.1, 24.8, 23.6, 22.7]}, "r²SCAN with spin–orbit coupling": {"bulk": 16.9, "film": [36.2, 30.1, 26.8, 24.8, 22.5, 20.8, 19.4, 18.7, 18.1, 17.6], "line": [56.9, 43.6, 36.8, 32.7, 28.0, 24.5, 21.8, 20.5, 19.3, 18.3]}}, "least_and_most_of_the_orientations_tried_in_r²SCAN_uohm_cm": {"film": {"5 nm": [22.2, 25.8], "10 nm": [19.4, 21.0], "20 nm": [17.9, 18.6]}, "line": {"5 nm": [28.8, 33.8], "10 nm": [22.7, 24.9], "20 nm": [19.5, 20.5]}}, "by_top_face_in_r²SCAN_uohm_cm": {"(001), with the current along [110]": {"film": {"5 nm": 25.8, "10 nm": 21.0, "20 nm": 18.6}, "line": {"5 nm": 32.6, "10 nm": 24.0, "20 nm": 20.0}}, "(001), with the current at right angles to [110]": {"film": {"5 nm": 25.8, "10 nm": 21.0, "20 nm": 18.6}, "line": {"5 nm": 32.6, "10 nm": 24.0, "20 nm": 20.0}}, "(110), with the current along [1-10]": {"film": {"5 nm": 22.2, "10 nm": 19.4, "20 nm": 17.9}, "line": {"5 nm": 32.6, "10 nm": 24.0, "20 nm": 20.0}}, "(110), with the current at right angles to [1-10]": {"film": {"5 nm": 24.1, "10 nm": 20.4, "20 nm": 18.4}, "line": {"5 nm": 33.6, "10 nm": 24.7, "20 nm": 20.3}}, "(111), with the current along [10-1]": {"film": {"5 nm": 24.7, "10 nm": 20.3, "20 nm": 18.3}, "line": {"5 nm": 33.2, "10 nm": 24.4, "20 nm": 20.2}}, "(111), with the current at right angles to [10-1]": {"film": {"5 nm": 24.7, "10 nm": 20.3, "20 nm": 18.3}, "line": {"5 nm": 31.7, "10 nm": 23.8, "20 nm": 20.0}}}, "mean_resistivity_of_a_10_nm_line": {"range_across_methods_as_percent_of_their_mean": 21.0, "over_copper's_in_the_same_functional": {"r²SCAN": 2.96, "PBEsol": 2.91, "RPBE": 3.31, "r²SCAN with spin–orbit coupling": 3.01}}, "mean_resistivity_of_a_5_nm_line": {"range_across_methods_as_percent_of_their_mean": 17.0, "over_copper's_in_the_same_functional": {"r²SCAN": 2.21, "PBEsol": 2.18, "RPBE": 2.38, "r²SCAN with spin–orbit coupling": 2.25}}, "run_times": ["r²SCAN relaxation of the crystal, with a search for lower electronic states, in the DFT code (4 atoms): 38 s on 32 vCPUs (AMD EPYC).", "PBEsol relaxation of the crystal, with a search for lower electronic states, in the DFT code (4 atoms): 71 s on 32 vCPUs (Intel Xeon).", "RPBE relaxation of the crystal, with a search for lower electronic states, in the DFT code (4 atoms): 25 s on 32 vCPUs (AMD EPYC 9755).", "r²SCAN phonons and phonon-limited resistivity, in the DFT code (4 atoms): 171 s on 32 vCPUs (AMD EPYC).", "PBEsol phonons and phonon-limited resistivity, in the DFT code (4 atoms): 581 s on 32 vCPUs (Intel Xeon).", "RPBE phonons and phonon-limited resistivity, in the DFT code (4 atoms): 337 s on 32 vCPUs (Intel Xeon).", "r²SCAN with spin–orbit coupling phonons and phonon-limited resistivity, in the DFT code (4 atoms): 719 s on 32 vCPUs (AMD EPYC)."]}